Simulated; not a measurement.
{"subject": "Diffusion of one Ru adatom on two layers of pseudomorphic Ru on Ta(110)", "series": ["Adatoms on two layers of pseudomorphic Ru on Ta(110), in which the adatom changes", "Ru adatoms on Ta(110), with a pseudomorphic cap beneath them, in which the cap changes"], "substrate": "The cell has Ru₃₂Ta₄₈ and one adatom, in 11.37 × 11.37 Å at 109°, and is 24.7 Å high. It was cut from the bcc crystal (a = 3.281 Å in PBEsol), with close-packed rows along x, and its lowest 32 atoms are held. The added element's arrangement is a chosen model, begun on the sites that continue the metal's own stacking, and wasn't compared with others, such as mixed, clustered or misfitted ones. The clean slab was relaxed in each semilocal method, also from one random shake, after which it distorted by up to 1.01 Å in PBEsol (which lowers the cell by 10.06 eV) and by up to 0.98 Å in RPBE (which lowers the cell by 10.18 eV). Each method keeps its own lowest structure, and the others' began from r²SCAN+rVV10's. The lowest site's slab was also relaxed without its adatom. That found nothing lower in RPBE. It ended under that clean slab, by 1.93 eV in PBEsol (with atoms moved by up to 1.1 Å) and 6.98 eV in r²SCAN+rVV10 (with atoms moved by up to 0.9 Å). So there adsorption energies count from that reconstructed layer, which this cell's size may select, and whose arrangement the site may or may not share. The clean surface's other values, the changes from it and the names of places are of the first structure. No other reconstruction was tried, whatever the real face does.", "method": {"PBEsol": "Plane-wave PAW in the DFT code, with a cutoff of 420 eV (the middle of a smooth one), 3 × 3 k-points centred on Γ, Gaussian smearing of 0.15 eV extrapolated to zero, and a dipole correction. Sites and saddles were run without spin, unless a test of each found a lower magnetic state. Each site and saddle is converged to 0.03 eV/Å on DFT's own forces, and each saddle's DFT curvature along its path is negative or nearly zero, unless a doubt says otherwise. Forces had an SCF tolerance of 1e-6 eV an atom, which is looser than the default. Each energy had the default, and the program's search for lower electronic states. In a magnetic slab that search keeps the order of the slab's moments.", "r²SCAN+rVV10": "Converged in the same way at its own lattice constant (+0.4%), with a cutoff of 450 eV. PBEsol's points didn't give its barriers, so it had a search of its own, from those paths.", "RPBE": "Converged in the same way at its own lattice constant (+1.8%), with a cutoff of 420 eV. PBEsol's points didn't give its barriers, so it had a search of its own, from those paths.", "search": "The learned potential PET-MAD-S v1.6.0, corrected to this case's 324 PBEsol points, proposed the structures. From 22 unlike places it found 39 sites and traced 78 paths between sites. Exchange with the surface's atoms isn't covered. Every energy here is DFT's, but which sites a saddle joins, and the stability of each point in other directions, rest on that corrected potential.", "left_out": "The energies have no zero-point or thermal part, and no spin–orbit coupling. The cell is neutral, and the surface has no defects but those named."}, "known_errors": ["No measurement on a strained, capped, alloyed or partly covered metal was compared. Against 87 measured barriers on flat faces, mostly of metals, r²SCAN+rVV10's median error is 26% (0.08 eV), more often too high than too low, which misses our mark of 20%. Between cases that share an adatom or a substrate and differ by over 0.1 eV, it has the right order in 169 of 186 pairs, with a mean error of 47% of the mean difference. The measurements have errors too, and those of different laboratories sometimes differ severalfold. On the 67 that all three have, the median errors are 25% in r²SCAN+rVV10, 26% in PBEsol and 19% in RPBE.", "Against 26 measured adsorption energies of metal atoms, nearly all on metals, r²SCAN+rVV10's median error is 26% (0.53 eV; always guessing the measured median gives 15%), and it binds too strongly in 21. That misses our mark of 10%.", "A harder search from other starts, begun on another potential, was made for 24 random cases of this sort. It changed none of 31 barriers by over 0.03 eV, and 2 more had a value in only one of the searches. Rearranged structures are only met by chance, and it met one over 0.1 eV below the usual search's lowest in 1 of those cases. In one its lowest site was 1.6 eV (20%) higher.", "In 15 random cases on flat metals, two more layers with a finer k-mesh and more vacuum changed barriers by a mean of 0.01 eV (2% of their mean size) and at most 0.03 eV, and adsorption energies by a mean of 0.04 eV (1% or less of their mean size) and at most 0.14 eV. In 1 case the larger cell gave no barrier. In one more the two cells' lowest sites were unlike structures, 2.8 eV apart.", "In 11 random cases on flat metals, a wider cell changed barriers by a mean of 0.01 eV (3% of their mean size) and at most 0.07 eV, and adsorption energies by a mean of 0.04 eV (1% of their mean size) and at most 0.11 eV. In one more the two cells' lowest sites were unlike structures, 1.1 eV apart."], "meanings": "An adsorption energy is from the clean slab and the free atom, and is negative where the atom binds. A barrier for hopping is the highest saddle on the lowest route that was found from the adatom's lowest site to a copy of it, less that site's energy. A structure counts as rearranged, and not as a site, if an atom of the slab has left its place, or if the adatom lies over 2 Å below where it would touch the slab from above (by covalent radii). In an exchange the adatom takes a surface atom's place, and that atom becomes the adatom. Its barrier also counts from the lowest site.", "doubts": ["Some of these results are doubtful; see the notes after them."], "energies_eV": {"barrier for hopping, in the easiest direction": {"PBEsol": 0.491, "RPBE": 0.409}, "barrier for hopping, in any other direction": {"RPBE": 1.135}, "barrier for exchange with a surface atom": {"RPBE": 0.796}, "adsorption energy": {"PBEsol": -7.16, "r²SCAN+rVV10": -6.052, "RPBE": -5.427}}, "not_found": ["r²SCAN+rVV10 has no barrier for hopping in the easiest direction, as its search ended with no route whose site and highest saddle it had both matched to converged ones.", "The barrier for hopping in any other direction isn't given in PBEsol, as PBEsol's lowest route is at its top mostly a shift of the whole reconstructed layer, and not a move of the adatom. That route's top lies 2.00 eV above the site."], "agreement_between_methods": ["The barrier for hopping spans 0.082 eV among these 2 methods, or 18% of their mean size.", "The adsorption energy spans 1.733 eV among these 3 methods, or 28% of their mean size.", "They agree on the sign of each energy that more than one of them gives."], "rates_per_second": {"about": "At 25, 100, 250 and 400 °C, for crossing one copy of that saddle from the site that its barrier counts from, by transition-state theory with no tunnelling or recrossing. Every method takes PBEsol's prefactors, which treat the adatom alone, on a held slab, as a quantum harmonic oscillator. The prefactors haven't been checked against measurements, and an error of 0.1 eV in a barrier changes a rate 49-fold at 25 °C and 5.6-fold at 400 °C.", "hopping, in the easiest direction": {"prefactor": "3.9e12, 3.9e12, 3.9e12, 3.9e12 (from vibrations of 3.9, 4.9 and 5.2 THz at the site, and 5.0 and 5.1 THz across the saddle)", "PBEsol": "2.0e4, 9.1e5, 7.2e7, 8.2e8", "RPBE": "4.8e5, 1.2e7, 4.5e8, 3.4e9", "fastest_over_slowest": "24, 13, 6.2, 4.1"}, "hopping, in any other direction": {"prefactor": "3.9e12, 3.9e12, 3.9e12, 3.9e12 (assumed to be that for hopping in the easiest direction, so these rates may be tenfold off or more)", "RPBE": "2.6e-7, 1.8e-3, 4.5e1, 1.2e4"}, "exchange with a surface atom": {"prefactor": "3.9e12, 3.9e12, 3.9e12, 3.9e12 (assumed to be that for hopping in the easiest direction, so these rates may be tenfold off or more)", "RPBE": "1.4e-1, 6.9e1, 8.3e4, 4.3e6"}}, "routes_in_PBEsol": {"barrier for hopping, in the easiest direction": "The route runs across [001]. On the corrected potential the route has 4 moves, of 1.3, 1.7, 1.3 and 1.7 Å, and advances by (5.7, 0.0) Å."}, "sites_and_saddles_in_PBEsol": {"lowest site": {"nearest_neighbours_A": "2 Ru at 2.41, 1 Ru at 2.43, 1 Ru at 2.57, 1 Ru at 2.60", "height_over_the_clean_slab's_outermost_atom_A": 0.31, "most_displaced_atom_of_the_slab": "Ru, by 1.28 Å, with its neighbours 1 Ru at 2.41, 1 Ru at 2.51, 1 Ru at 2.54, 1 Ru at 2.57, 1 Ru at 2.58, 1 Ru at 2.67, 1 Ru at 2.74 Å", "adatom's_Bader_charge_e": -0.06, "adatom's_Hirshfeld_moment_muB": 0.0, "atoms_around_the_adatom_A": "Ru 0.00 0.00 0.00; Ru -1.42 1.91 -0.37; Ru -0.14 -2.08 -1.21; Ru 1.66 1.75 -0.34; Ru 1.14 -0.09 -2.30; Ru -1.57 -0.02 -2.07; Ru 0.14 2.32 -2.37; Ru 2.68 -1.83 -1.29; Ru -3.05 -1.82 -1.26; Ru 0.31 3.95 -0.40"}, "saddle of the hop in the easiest direction": {"energy_over_the_lowest_site_eV": 0.491, "nearest_neighbours_A": "1 Ru at 2.33, 1 Ru at 2.35, 1 Ru at 2.58", "height_over_the_clean_slab's_outermost_atom_A": 0.48, "most_displaced_atom_of_the_slab": "Ru, by 1.20 Å, with its neighbours 1 Ru at 2.54, 1 Ru at 2.55, 1 Ru at 2.57, 1 Ru at 2.62, 1 Ru at 2.70, 1 Ru at 2.74, 1 Ru at 2.97 Å", "adatom's_Bader_charge_e": -0.06, "adatom's_Hirshfeld_moment_muB": 0.0, "adatom's_rough_share_of_the_motion_along_the_path": 0.88, "atoms_around_the_adatom_A": "Ru 0.00 0.00 0.00; Ru -0.43 2.22 -0.56; Ru 0.75 -1.64 -1.50; Ru -0.76 0.30 -2.45; Ru -2.14 -1.46 -1.39; Ru 2.30 2.05 -0.53; Ru 2.05 0.28 -2.45; Ru 0.96 2.65 -2.61; Ru -3.27 2.13 -0.53; Ru 3.56 -1.50 -1.48; Ru -1.92 2.67 -2.60"}, "saddle of the hop in another direction, whose barrier isn't given": {"energy_over_the_lowest_site_eV": 2.0, "place": "1.1 Å from a long bridge (the lattice's own site)", "nearest_neighbours_A": "1 Ru at 2.39, 1 Ru at 2.40, 1 Ru at 2.51, 1 Ru at 2.61, 1 Ru at 2.63", "height_over_the_clean_slab's_outermost_atom_A": 0.61, "most_displaced_atom_of_the_slab": "Ru, by 0.67 Å", "adatom's_Bader_charge_e": -0.12, "adatom's_Hirshfeld_moment_muB": 0.0, "adatom's_rough_share_of_the_motion_along_the_path": 0.04, "atoms_around_the_adatom_A": "Ru 0.00 0.00 0.00; Ru -1.43 1.19 -1.49; Ru -1.26 -1.98 -0.54; Ru 1.77 0.93 -1.51; Ru 1.85 -1.73 -0.63; Ru 0.15 -0.70 -2.53; Ru -2.51 -0.77 -2.48; Ru 0.05 2.87 -2.52; Ru 0.40 -4.04 -0.91"}}, "in_the_other_searches": {"r²SCAN+rVV10": {"lowest site": {"nearest_neighbours_A": "1 Ru at 2.41, 1 Ru at 2.42, 1 Ru at 2.44, 1 Ru at 2.58, 1 Ru at 2.60", "size_of_the_adatom's_moment_muB": 0.24}}, "RPBE": {"lowest site": {"nearest_neighbours_A": "1 Ru at 2.45, 1 Ru at 2.46, 1 Ru at 2.48, 1 Ru at 2.62, 1 Ru at 2.65", "size_of_the_adatom's_moment_muB": 0.0}, "saddle of the easiest hop": {"nearest_neighbours_A": "1 Ru at 2.37, 1 Ru at 2.40, 1 Ru at 2.64", "size_of_the_adatom's_moment_muB": 0.0}}}, "clean_surface": {"work_function_eV": {"PBEsol": 4.77, "r²SCAN+rVV10": 4.79, "RPBE": 4.48}, "top_layer's_d_band_centre_from_the_Fermi_level_eV": {"PBEsol": {"Ru": -1.29}}, "largest_Hirshfeld_moment_of_an_atom_muB": {"PBEsol": 0.0, "r²SCAN+rVV10": 2.07, "RPBE": 0.0}}, "free_atom": {"moment_muB": {"PBEsol": 4.0, "r²SCAN+rVV10": 4.0, "RPBE": 4.0}}, "notes_on_the_results": {"doubts": ["The search in PBEsol ended with a site or path that DFT hadn't converged and that might change a barrier.", "The search in PBEsol and r²SCAN+rVV10 stopped at its limit of paths or time, with rival routes untraced, so a barrier may be too high, and the direction that is called the easiest is only the easiest that was found.", "In PBEsol the routes are those of an earlier round of the search. The last round's corrected potential lost one of them, or put its site or top at a point that DFT hadn't converged, within 0.1 eV.", "At the lowest site the atom lies at least partly within the top layer, so it is no ordinary adatom, and a hop's barrier includes its climb out.", "At the saddle of the hop in another direction an atom far from the adatom has moved by 0.7 Å, so its energy probably depends on the cell's size.", "For the clean slab, the program warned in r²SCAN+rVV10 that it couldn't confirm the electronic state as the lowest.", "The clean slab is magnetic in r²SCAN+rVV10 (up to 2.07 μB on an atom), but not in PBEsol and RPBE. That magnetism may be an error of the functional, which its values then carry.", "The clean slab takes another structure in PBEsol and RPBE than in r²SCAN+rVV10, so their values are for unlike surfaces."]}, "run_times": ["r²SCAN+rVV10 relaxation of a bulk metal in the DFT code (1 atoms): 12 s on 8 vCPUs (AMD EPYC).", "r²SCAN+rVV10 relaxation of a clean slab (80 atoms): 2,605 s on 16 vCPUs (AMD EPYC).", "PBEsol relaxation of a bulk metal in the DFT code (1 atoms): 8 s on 8 vCPUs (AMD EPYC).", "PBEsol relaxation of a clean slab, 2 runs (80 atoms): 150 to 1,646 s each on 16 vCPUs (AMD EPYC).", "search for sites and paths on the learned potential PET-MAD-S v1.6.0 (81 atoms): 5,234 s on 8 vCPUs (AMD EPYC).", "PBEsol single points that steer the search in the DFT code, 38 runs (81 atoms): 84 to 904 s each on 16 vCPUs (AMD EPYC, AMD EPYC 9755, Intel Xeon, Intel Xeon 6975P-C).", "search for sites and paths on the learned potential PET-MAD-S v1.6.0, corrected to the DFT points so far, 14 runs (81 atoms): 3,058 to 17,566 s each on 16 vCPUs (AMD EPYC, Intel Xeon).", "PBEsol points that settle a minimum, and its search for lower states, in the DFT code, 9 runs (81 atoms): 783 to 2,234 s each on 16 vCPUs (AMD EPYC, Intel Xeon, Intel Xeon 6975P-C).", "PBEsol points that settle a saddle, and its search for lower states, in the DFT code, 23 runs (81 atoms): 397 to 4,119 s each on 16 vCPUs (AMD EPYC, AMD EPYC 9755, Intel Xeon, Intel Xeon 6975P-C, Intel Xeon Platinum 8488C).", "PBEsol single point of a clean slab, with the search for lower states, in the DFT code (80 atoms): 521 s on 16 vCPUs (AMD EPYC).", "PBEsol states of a free atom in the DFT code (1 atoms): 14 s on 8 vCPUs (AMD EPYC).", "PBEsol single points for the adatom's vibrations in the DFT code, 2 runs (81 atoms): 373 to 863 s each on 16 vCPUs (AMD EPYC, Intel Xeon).", "r²SCAN+rVV10 single point of a clean slab, with the search for lower states, in the DFT code (80 atoms): 2,593 s on 16 vCPUs (Intel Xeon).", "r²SCAN+rVV10 states of a free atom in the DFT code (1 atoms): 40 s on 8 vCPUs (AMD EPYC).", "r²SCAN+rVV10 points that settle a minimum, and its search for lower states, in the DFT code, 3 runs (81 atoms): 6,135 to 16,561 s each on 32 vCPUs (Intel Xeon 6975P-C).", "r²SCAN+rVV10 points that settle a saddle, and its search for lower states, in the DFT code, 6 runs (81 atoms): 4,743 to 9,218 s each on 16 vCPUs (AMD EPYC 9755, Intel Xeon, Intel Xeon 6975P-C).", "r²SCAN+rVV10 single points that steer the search in the DFT code, 7 runs (81 atoms): 3,508 to 6,149 s each on 32 vCPUs (AMD EPYC 9755, Intel Xeon 6975P-C).", "r²SCAN+rVV10 single points that steer the search in the DFT code, 2 runs (81 atoms): 3,006 to 3,240 s each on 16 vCPUs (Intel Xeon 6975P-C).", "r²SCAN+rVV10 points that settle a saddle, and its search for lower states, in the DFT code (81 atoms): 671 s on one H100.", "RPBE relaxation of a bulk metal in the DFT code (1 atoms): 9 s on 8 vCPUs (AMD EPYC).", "RPBE relaxation of a clean slab, 2 runs (80 atoms): 104 to 5,172 s each on 16 vCPUs (AMD EPYC).", "RPBE single point of a clean slab, with the search for lower states, in the DFT code (80 atoms): 2,000 s on 16 vCPUs (Intel Xeon).", "RPBE states of a free atom in the DFT code (1 atoms): 16 s on 8 vCPUs (AMD EPYC).", "RPBE points that settle a minimum, and its search for lower states, in the DFT code, 5 runs (81 atoms): 1,293 to 3,507 s each on 16 vCPUs (AMD EPYC 9755, Intel Xeon, Intel Xeon 6975P-C).", "RPBE points that settle a saddle, and its search for lower states, in the DFT code, 9 runs (81 atoms): 381 to 4,629 s each on 16 vCPUs (AMD EPYC, AMD EPYC 9755, Intel Xeon, Intel Xeon 6975P-C, Intel Xeon Platinum 8259CL, Intel Xeon Platinum 8488C).", "search for sites and paths on the learned potential PET-OMAD-S v1.0.0, corrected to the DFT points so far, 5 runs (81 atoms): 352 to 1,480 s each on 16 vCPUs (AMD EPYC).", "RPBE single points that steer the search in the DFT code, 11 runs (81 atoms): 159 to 1,066 s each on 16 vCPUs (AMD EPYC 9755, Intel Xeon 6975P-C, Intel Xeon Platinum 8259CL).", "PBEsol points that settle a minimum, and its search for lower states, in the DFT code, 2 runs (81 atoms): 88 to 109 s each on one H100.", "r²SCAN+rVV10 points that settle a minimum, and its search for lower states, in the DFT code (81 atoms): 509 s on one H100.", "RPBE points that settle a minimum, and its search for lower states, in the DFT code (81 atoms): 140 s on one H100.", "PBEsol relaxation of a clean slab (80 atoms): 19 s on one H100.", "PBEsol single point of a clean slab, with the search for lower states, in the DFT code (80 atoms): 40 s on one H100.", "r²SCAN+rVV10 relaxation of a clean slab (80 atoms): 101 s on one H100.", "r²SCAN+rVV10 single point of a clean slab, with the search for lower states, in the DFT code (80 atoms): 124 s on one H100.", "RPBE relaxation of a clean slab (80 atoms): 19 s on one H100.", "RPBE single point of a clean slab, with the search for lower states, in the DFT code (80 atoms): 33 s on one H100."]}